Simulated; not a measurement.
{"material": "amorphous SiO₂/largely crystalline HfO₂ with an oxide layer of Mg, at 10.9×10¹⁴ cations/cm²", "family": "thinner and thicker dipole layers between amorphous silica and largely crystalline hafnia", "design": {"dopant": "Mg", "codopant": null, "share": 50, "cations": 12}, "added_cations_1e14_per_cm2": {"Mg": 10.88}, "method": "Learned potentials made this structure. NEP89 quenched the two films, and PET-MAD relaxed them, and then, with every mass set to 25 u, melted the middle of the stack at 5000 K, held it at 3200 K for 4.5 ps, cooled it to 1400 K in 9 ps and then to 100 K, and relaxed it. r²SCAN at 500 eV (PAW, Γ point, dipole correction) then relaxed it for up to 12 steps, towards 0.12 eV/Å. Atoms tagged 0 stayed where the potentials put them, and those tagged 2 moved as one body. The undoped stacks' and crystalline oxides' values were calculated beforehand in the DFT code, with the same PAW files. A threshold shift is the vacuum step of a blank, which is the same stack with a layer of HfO₂, less this stack's. The blank's layer has as many cations as this one. What HSE06 adds to the blank is taken from a blank with eight. No cell was tested for whether bonds still join the silica to the hafnia.", "check_against_measurements": "At this dose the method failed its check. With La, Al and Y, mean shifts from the blank were 0.37 V off, where predicting no shift gives 0.29, though the three came out in the measured order. From the stack with no layer, which wasn't the check's zero, they were 0.20 V off. The measured values were interpolated or scaled from other doses, and the other elements and quantities are unchecked at this one. Measured with Mg alone, in other stacks: −0.2 V (Ritzenthaler et al., ICICDT 2015) and −0.5 V (Sato et al., VLSI Symposium 2008), both at unknown doses.", "limits": "There is no silicon channel, gate metal or fixed charge, and the layer was put at the interface by hand. The potentials have no explicit long-range electrostatics. PET-MAD's energies favour large dipoles more than r²SCAN's do, so it probably exaggerates differences between layers. The slab's free faces can set its gap. The melt's height is fixed by an assumed volume for each oxide, which the added thickness mostly repeats.", "note": "This is one small glass. Its step scatters from glass to glass by 0.6 to 1.2 V, depending on the layer, so only the mean of many is a prediction. A state's shares are as the DFT code divides it among the atoms, and another division would give other shares.", "zero_of_the_shifts": "The blank only adds HfO₂ to HfO₂, which should shift nothing, yet its vacuum step lies 0.41 ± 0.05 V from that of the stack with no layer, for an unknown cause. So the zero of these shifts is unsure by about that much, and those from the blank were mostly more negative than the measured ones.", "threshold_shift_of_all_cells_V": {"mean": -0.498, "standard_error": 0.091, "cells": 128, "mean_from_the_stack_with_no_layer": -0.088}, "r2SCAN": {"vacuum_step_hafnia_less_silica_eV": -2.227, "slab_gap_eV": 3.217, "highest_filled_state_shares": {"Si": 0.04, "O": 0.94, "Hf": 0.0, "Mg": 0.02}, "lowest_empty_state_shares": {"Si": 0.0, "O": 0.39, "Hf": 0.61, "Mg": 0.0}, "threshold_shift_V": 0.465, "largest_force_left_eV_per_angstrom": 0.232, "dopants": {"Mg": {"effective_coordination_number": 4.23, "oxygen_bond_angstrom": 2.018, "share_of_its_oxygens_on_Si": 0.54, "share_of_its_oxygens_on_Hf": 0.6}}, "Si_O_Si_bridges": 38, "oxygens_on_one_Si": 20, "O_O_bonds": 0}, "structure_from_the_learned_potentials": {"cell_angstrom": [10.5, 10.5, 29.0], "elements": "Si O O Si O O O O O O O O O O Si O O O O Si O Si O Si O O O Si O O Si O Si Si O O O O O Si O O Si Si Si Si Si O O O O O O Si Si O O O Si Si Si Si O O O O O O Si Si O O O O Hf O O Hf Hf O O Hf O O O O O Hf Hf O O Hf Hf O O Hf O O O O O Hf O O O Hf Hf Hf O O Hf O O O Hf O O O O O O O O Hf O Hf Hf Hf Hf O O O O O O O O Hf Hf Hf Hf O O O Mg O Mg O Mg Mg Mg O Mg O O Mg O O O Mg Mg Mg Mg O O O Mg O", "tags": "100111110011010010000000101011011001100100010100000110010011110011111001221221222221111112221121211121212221121212221122112211212111221212221111111111111111111111111111", "positions_angstrom": [[5.439, 5.591, 10.057], [6.033, 1.217, 6.449], [3.886, 8.082, 8.765], [3.04, 5.156, 11.919], [3.003, 1.035, 12.766], [5.397, 6.644, 15.732], [10.128, 0.565, 10.101], [0.182, 8.21, 15.071], [4.447, 2.524, 8.176], [1.002, 2.716, 5.412], [5.052, 1.97, 11.278], [2.0, 2.552, 15.485], [8.086, 0.843, 8.135], [1.515, 7.784, 9.914], [3.244, 1.565, 8.706], [6.092, 9.52, 7.981], [2.918, 3.532, 12.103], [9.304, 9.105, 8.184], [6.905, 5.936, 6.178], [1.547, 9.244, 6.016], [5.449, 5.414, 8.428], [9.769, 4.477, 8.645], [0.288, 3.91, 7.545], [2.596, 6.413, 6.139], [6.658, 9.346, 12.422], [10.462, 9.365, 5.737], [8.109, 9.742, 10.362], [6.982, 0.121, 7.152], [10.47, 4.881, 14.885], [6.254, 4.373, 10.784], [2.14, 1.703, 6.027], [7.542, 2.086, 11.544], [9.649, 3.485, 14.596], [4.805, 9.402, 8.952], [7.857, 9.764, 6.083], [9.171, 3.368, 9.574], [1.611, 5.845, 11.761], [8.753, 5.523, 7.955], [1.642, 5.239, 5.541], [3.437, 2.09, 11.618], [5.622, 3.816, 6.277], [9.032, 7.354, 6.12], [8.516, 5.862, 6.391], [6.715, 2.892, 14.582], [4.952, 2.414, 6.625], [0.984, 9.33, 14.276], [9.152, 8.893, 6.549], [4.192, 6.049, 6.12], [2.104, 0.169, 5.475], [2.278, 7.878, 5.434], [9.487, 4.816, 5.53], [2.722, 1.819, 10.196], [10.07, 7.486, 11.575], [5.515, 5.344, 6.792], [2.284, 7.912, 8.517], [5.254, 9.571, 10.488], [2.138, 6.531, 7.694], [2.01, 1.713, 7.663], [8.977, 10.39, 9.163], [0.598, 6.63, 10.715], [1.998, 1.224, 16.394], [6.269, 3.048, 11.704], [3.814, 0.082, 8.543], [1.738, 9.137, 7.62], [0.117, 5.527, 9.649], [2.491, 8.673, 14.193], [3.91, 5.465, 10.575], [4.409, 8.143, 12.503], [5.688, 8.346, 11.552], [0.465, 4.179, 5.955], [3.65, 2.209, 5.678], [6.042, 7.027, 10.663], [7.19, 9.936, 23.521], [1.942, 2.925, 23.538], [7.141, 8.15, 19.525], [1.943, 9.93, 23.526], [4.386, 6.422, 23.587], [2.045, 8.139, 19.408], [5.815, 2.925, 22.047], [9.63, 2.929, 23.584], [7.19, 2.932, 23.515], [0.57, 9.93, 22.055], [9.632, 6.432, 23.578], [0.571, 8.101, 17.998], [1.38, 0.097, 15.352], [8.82, 1.382, 18.235], [3.229, 6.377, 19.225], [5.035, 3.055, 17.801], [7.233, 4.872, 19.479], [1.942, 6.432, 23.537], [4.386, 2.92, 23.582], [0.572, 2.931, 22.064], [2.209, 4.554, 19.326], [7.787, 9.755, 16.303], [9.955, 4.68, 21.769], [6.988, 9.613, 14.483], [1.979, 8.178, 21.575], [0.837, 9.985, 19.925], [5.905, 9.889, 19.88], [5.899, 1.066, 17.934], [7.227, 8.179, 21.57], [9.933, 6.132, 18.24], [9.953, 8.181, 21.763], [3.322, 9.97, 19.502], [1.982, 4.682, 21.582], [8.485, 8.18, 23.152], [3.234, 1.172, 23.16], [7.298, 0.962, 19.418], [0.821, 6.355, 19.927], [7.228, 4.688, 21.566], [2.15, 1.202, 19.509], [4.385, 9.922, 23.585], [0.899, 4.678, 17.766], [9.632, 9.93, 23.578], [8.482, 1.18, 23.149], [7.225, 1.181, 21.563], [9.674, 2.505, 15.921], [6.003, 6.462, 20.034], [9.954, 1.183, 21.765], [4.699, 1.173, 21.763], [6.356, 2.942, 19.701], [5.861, 3.053, 15.955], [4.704, 4.676, 21.772], [3.234, 8.172, 23.16], [8.903, 4.336, 18.569], [4.326, 6.328, 17.431], [8.482, 4.68, 23.152], [4.671, 9.853, 18.045], [5.816, 9.926, 22.052], [0.891, 2.897, 19.881], [8.838, 6.655, 16.728], [3.432, 0.86, 17.102], [1.978, 1.185, 21.575], [4.702, 8.174, 21.769], [8.478, 6.652, 19.514], [7.192, 6.431, 23.531], [0.379, 10.14, 13.042], [0.573, 6.431, 22.06], [5.821, 6.426, 22.057], [3.237, 4.673, 23.165], [4.056, 7.203, 14.389], [8.41, 9.681, 19.422], [5.068, 9.284, 14.845], [3.276, 8.34, 17.548], [9.4, 6.721, 14.801], [8.039, 3.856, 14.463], [10.021, 10.082, 18.437], [7.734, 7.805, 14.439], [10.112, 2.893, 17.923], [7.157, 7.536, 16.314], [6.758, 0.353, 11.102], [3.765, 5.629, 13.278], [8.234, 1.163, 16.325], [5.874, 3.33, 13.257], [7.186, 1.305, 14.565], [1.802, 4.541, 15.921], [5.874, 4.912, 17.982], [5.902, 8.12, 17.874], [3.467, 4.408, 17.441], [1.675, 7.937, 16.36], [3.833, 9.89, 13.396], [1.229, 1.58, 13.696], [9.48, 2.312, 11.09], [1.005, 1.198, 17.729], [2.784, 6.386, 15.872], [3.47, 2.758, 19.316], [9.918, 9.387, 11.408], [10.186, 2.695, 13.237]]}, "structure_after_r2SCAN": {"cell_angstrom": [10.5, 10.5, 29.0], "elements": "Si O O Si O O O O O O O O O O Si O O O O Si O Si O Si O O O Si O O Si O Si Si O O O O O Si O O Si Si Si Si Si O O O O O O Si Si O O O Si Si Si Si O O O O O O Si Si O O O O Hf O O Hf Hf O O Hf O O O O O Hf Hf O O Hf Hf O O Hf O O O O O Hf O O O Hf Hf Hf O O Hf O O O Hf O O O O O O O O Hf O Hf Hf Hf Hf O O O O O O O O Hf Hf Hf Hf O O O Mg O Mg O Mg Mg Mg O Mg O O Mg O O O Mg Mg Mg Mg O O O Mg O", "tags": "100111110011010010000000101011011001100100010100000110010011110011111001221221222221111112221121211121212221121212221122112211212111221212221111111111111111111111111111", "positions_angstrom": [[5.354, 5.505, 10.035], [6.033, 1.217, 6.449], [3.886, 8.082, 8.765], [2.955, 4.902, 11.711], [3.066, 0.85, 12.731], [5.052, 6.274, 15.412], [10.115, 0.541, 10.049], [0.025, 8.046, 14.712], [4.447, 2.524, 8.176], [1.002, 2.716, 5.412], [4.965, 1.892, 11.078], [1.846, 2.394, 15.096], [8.086, 0.843, 8.135], [1.488, 7.773, 9.918], [3.244, 1.565, 8.706], [6.092, 9.52, 7.981], [2.706, 3.317, 12.005], [9.304, 9.105, 8.184], [6.905, 5.936, 6.178], [1.547, 9.244, 6.016], [5.449, 5.414, 8.428], [9.769, 4.477, 8.645], [0.288, 3.91, 7.545], [2.596, 6.413, 6.139], [6.609, 9.263, 12.525], [10.462, 9.365, 5.737], [8.117, 9.678, 10.358], [6.982, 0.121, 7.152], [10.309, 4.741, 14.49], [6.203, 4.317, 10.753], [2.14, 1.703, 6.027], [7.472, 2.004, 11.424], [9.499, 3.34, 14.322], [4.805, 9.402, 8.952], [7.857, 9.764, 6.083], [9.135, 3.375, 9.552], [1.628, 5.798, 11.747], [8.753, 5.523, 7.955], [1.642, 5.239, 5.541], [3.392, 1.908, 11.562], [5.622, 3.816, 6.277], [9.032, 7.354, 6.12], [8.516, 5.862, 6.391], [6.576, 2.639, 14.388], [4.952, 2.414, 6.625], [0.907, 9.2, 14.067], [9.152, 8.893, 6.549], [4.192, 6.049, 6.12], [2.104, 0.169, 5.475], [2.278, 7.878, 5.434], [9.487, 4.816, 5.53], [2.617, 1.666, 10.171], [10.066, 7.399, 11.608], [5.515, 5.344, 6.792], [2.284, 7.912, 8.517], [5.258, 9.484, 10.513], [2.138, 6.531, 7.694], [2.01, 1.713, 7.663], [8.949, 10.378, 9.148], [0.598, 6.587, 10.707], [1.852, 1.133, 16.085], [6.181, 2.931, 11.557], [3.814, 0.082, 8.543], [1.738, 9.137, 7.62], [0.142, 5.495, 9.642], [2.416, 8.515, 14.172], [3.785, 5.198, 10.354], [4.38, 8.139, 12.644], [5.62, 8.284, 11.625], [0.465, 4.179, 5.955], [3.65, 2.209, 5.678], [5.855, 6.918, 10.768], [6.873, 9.632, 23.169], [1.625, 2.621, 23.187], [6.823, 7.867, 19.162], [1.626, 9.625, 23.175], [4.069, 6.118, 23.236], [1.78, 7.898, 19.044], [5.498, 2.621, 21.695], [9.313, 2.625, 23.233], [6.873, 2.628, 23.163], [0.253, 9.626, 21.703], [9.314, 6.128, 23.227], [0.333, 7.786, 17.623], [1.23, -0.07, 15.158], [8.601, 1.204, 18.006], [2.918, 6.067, 18.917], [4.774, 2.667, 17.503], [6.941, 4.581, 19.137], [1.625, 6.128, 23.185], [4.069, 2.616, 23.231], [0.255, 2.627, 21.712], [1.958, 4.205, 19.044], [8.343, 9.712, 16.042], [9.638, 4.376, 21.417], [7.008, 9.362, 14.631], [1.662, 7.873, 21.223], [0.539, 9.675, 19.532], [5.612, 9.565, 19.522], [5.738, 0.727, 17.568], [6.91, 7.875, 21.218], [9.687, 5.804, 17.964], [9.636, 7.877, 21.411], [3.037, 9.7, 18.933], [1.664, 4.378, 21.23], [8.168, 7.876, 22.8], [2.917, 0.868, 22.808], [7.068, 0.643, 19.086], [0.512, 6.1, 19.611], [6.911, 4.383, 21.214], [1.886, 0.853, 19.178], [4.068, 9.618, 23.233], [0.657, 4.382, 17.486], [9.314, 9.626, 23.226], [8.164, 0.876, 22.797], [6.908, 0.876, 21.211], [9.623, 2.448, 15.688], [5.667, 6.173, 19.667], [9.637, 0.879, 21.413], [4.382, 0.869, 21.412], [6.038, 2.644, 19.336], [5.707, 2.792, 15.735], [4.387, 4.372, 21.42], [2.917, 7.868, 22.809], [8.642, 4.043, 18.314], [4.016, 5.949, 17.167], [8.165, 4.376, 22.8], [4.517, 9.524, 17.424], [5.499, 9.622, 21.701], [0.589, 2.627, 19.578], [8.72, 6.217, 16.344], [3.334, 0.829, 16.71], [1.661, 0.881, 21.223], [4.385, 7.87, 21.418], [8.15, 6.366, 19.122], [6.875, 6.127, 23.179], [0.432, 10.037, 12.8], [0.256, 6.126, 21.708], [5.504, 6.122, 21.706], [2.92, 4.369, 22.813], [3.723, 6.801, 14.116], [8.125, 9.367, 19.016], [5.061, 9.417, 15.262], [3.085, 7.959, 17.175], [9.286, 6.554, 14.448], [7.871, 3.648, 14.251], [9.609, 9.618, 17.8], [7.481, 7.504, 14.387], [9.942, 2.653, 17.761], [6.872, 6.578, 15.983], [6.78, 0.223, 11.187], [3.891, 5.313, 12.955], [8.262, 1.131, 16.067], [5.698, 3.08, 13.104], [7.115, 1.08, 14.396], [1.481, 4.272, 15.63], [5.653, 4.647, 17.59], [5.816, 7.83, 17.396], [3.213, 4.063, 17.176], [1.452, 7.62, 16.024], [3.861, 9.835, 13.703], [1.146, 1.444, 13.395], [9.415, 2.245, 11.004], [0.872, 1.122, 17.399], [2.454, 6.011, 15.543], [3.192, 2.448, 19.072], [9.963, 9.295, 11.254], [10.037, 2.504, 13.0]]}, "run_times": ["melt and quench of 2 cells with the learned potential PET-MAD, 64 runs (168 atoms): 2,048 to 5,435 s each on 4 vCPUs (AMD EPYC, Intel Xeon).", "r²SCAN relaxation, 128 runs (168 atoms): 111 to 1,016 s each on 16 vCPUs (AMD EPYC, Intel Xeon).", "HSE06 single point, 4 runs (168 atoms): 385 to 671 s each on 16 vCPUs (AMD EPYC, Intel Xeon)."]}